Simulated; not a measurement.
{"formula": "KMgTiBr6", "space_group": "Cc", "property": "relaxed structure and formation energy", "method": {"name": "r²SCAN+U+rVV10 (U = 1.4 eV on Ti)", "program": "dft", "known_error": "On oxides and halides with a U in our tests, it missed measured formation enthalpies by 0.03 eV per atom and volumes by 2% on average. Its competing phases and elements may have used any of our builds. Put on one zero, their energies agreed within 0.13 meV per atom in nine of ten, but about one magnetic run in fifty ended in another state."}, "notes": ["A learned potential took the relaxation's first steps, and DFT finished it. No distortion of lower symmetry was looked for, except any that an order of spins or orbitals brings, so the crystal may be unstable against one.", "The hull is built from a list of measured and predicted phases of these elements, in the same method. Most of those were relaxed by a learned potential and then loosely by DFT, which in a few left the potential's cell as it was.", "The energies of the metals with a U, and of O₂, F₂ and Cl₂, each have a shift that is fitted to measured formation enthalpies.", "A label such as Br1 counts that element's sites, in the structure's order.", "The crystal's structure is within 0.1 Å of space group P-31c.", "The formation energy is relative to bcc K, hcp Mg, Ti's fitted energy and solid Br₂.", "Our list of phases has no other structure of this formula, so none was compared.", "In our tests on five chlorides and bromides, the gap in r²SCAN with a U was up to 1.5 eV too narrow.", "r²SCAN+U+rVV10 can choose the wrong magnetic order, or give one to a crystal that really has none.", "A U can give moments to a compound with one d electron that really has none, as it does the metal SrVO₃, and VO₂, whose ions really pair.", "With a U, an order of the d orbitals can distort a crystal far more than it really does."], "caution": "Some of these results are doubtful; see the notes after them.", "structure": {"cell": {"a": 6.811, "b": 11.814, "c": 13.973, "beta": 90.1}, "sites": [["K", "4a", 0, 0.0006, 0], ["Mg", "4a", 0.0048, 0.3351, 0.75], ["Ti", "4a", 0.0006, 0.3329, 0.25], ["Br", "4a", 0.1285, 0.4969, 0.1406], ["Br", "4a", 0.1813, 0.1861, 0.1433], ["Br", "4a", 0.1918, 0.183, 0.6426], ["Br", "4a", 0.3122, 0.3157, 0.3569], ["Br", "4a", 0.3192, 0.3129, 0.8594], ["Br", "4a", 0.3703, 0.005, 0.8571]], "relaxed_in": "r²SCAN+U+rVV10 (U = 1.4 eV on Ti)", "before_relaxation": {"source": "a calculated one from the Alexandria database", "space_group": "P-31c", "cell": {"a": 6.897, "c": 14.654}, "sites": [["K", "2b", 0, 0, 0], ["Mg", "2c", "1/3", "2/3", 0.25], ["Ti", "2d", "2/3", "1/3", 0.25], ["Br", "12i", 0.0094, 0.378, 0.6468]]}}, "values": {"formation_energy_eV_per_atom": -1.637, "energy_above_hull_meV_per_atom": 21, "band_gap_eV": 1.71, "gap_is_direct": true, "least_direct_gap_eV": 1.71, "density_g_per_cm3": 3.49, "volume_Å3_per_atom": 31.23, "magnetic_order": "ferromagnetic", "kind_of_order_is_decided_in_this_method": false, "net_moment_μB_per_formula_unit": 1.0, "dimensions_of_bonding": 3, "is_polar": false, "nearest_neighbours_Å": {"Ti–Br": 2.59, "Mg–Br": 2.64, "K–Br": 3.21}, "neighbours": {"K": "6 Br (4 at 3.21 and 2 at 3.22 Å) [KBr₆ octahedron, angles 85 to 95°]", "Mg": "6 Br (2 at 2.64 and 4 at 2.67 Å) [MgBr₆ octahedron, angles 81 to 99°]", "Ti": "6 Br (2 at 2.59, 2 at 2.60 and 2 at 2.62 Å) [TiBr₆ octahedron, angles 84 to 97°]", "Br1, Br2, Br3, Br4, Br5 and Br6": "1 Ti at 2.59 to 2.62 Å, 1 Mg at 2.64 to 2.67 Å and 1 K at 3.21 to 3.22 Å"}, "shortest_distances_of_other_pairs_Å": {"Mg–Ti": 3.92}, "lowest_mixture_of_other_formulas": [{"formula": "KMgBr3", "space_group": "Pnma", "share_of_atoms": 0.556, "formation_energy_eV_per_atom": -1.839, "structure_is_from": "Alexandria"}, {"formula": "TiBr3", "space_group": "P-1", "share_of_atoms": 0.444, "formation_energy_eV_per_atom": -1.432, "structure_is_from": "the Materials Project"}], "energy_above_that_mixture_meV_per_atom": 21}, "notes_on_the_results": {"notes": ["The lowest orders that were compared lie within 1 meV per magnetic atom of each other, so in this method the crystal would order only below about 10 K, if at all, unless other pairs of spins couple more strongly.", "The crystal's relaxation began in space group P-31c with 18 atoms in the primitive cell, and didn't keep that symmetry.", "Through its 6 Br, Mg shares edges with 3 Ti. Through its 6 Br, Ti shares edges with 3 Mg. That count leaves out K.", "The magnetic order is undecided, since the lowest states are too close to rank with confidence.", "Occupations of the d shells' natural orbitals, out of 1 for each spin, with U = 1.4 eV on Ti: Ti, majority 0.99, 0.29, 0.25, 0.10 × 2 and minority 0.24, 0.23, 0.08 × 2, 0.06.", "The electrons with a U may settle in several states, and this is the lowest that a search found in this cell. The orbitals with a U have less symmetry than the starting structure, and the atoms were free to follow.", "The band gap is direct, at the zone-boundary point k = (0, 1, 0). Both edges of the gap belong to the majority spin. Here k is in the reciprocal axes of the conventional cell."]}, "run_times": {"relaxation_and_ground_state": ["The learned potential PET-MAD, first guess at the structure, which DFT may not use (18 atoms): 11 s on 4 vCPUs (AMD EPYC).", "r²SCAN+U+rVV10 single point, 17 runs (spin-polarised): from 8 s (18 atoms, 32 k-points) to 1.8 min (72 atoms, 6 k-points, light settings) on 16 vCPUs (Intel Xeon), summing to 11 min.", "r²SCAN+U+rVV10 single point, 3 runs (18 atoms, light settings): from 24 s (16 k-points) to 35 s (12 k-points, spin-polarised) on 4 vCPUs (Intel Xeon), summing to 88 s.", "r²SCAN+U+rVV10 search for the lowest filling of the orbitals, 3 runs (18 atoms, 9 k-points, spin-polarised, light settings): 63 s to 26 min each on 4 vCPUs (Intel Xeon), summing to 40 min.", "r²SCAN+U+rVV10 relaxation, 5 runs (18 atoms, spin-polarised): from 43 s (16 k-points, 8 steps) to 88 s (75 k-points, 2 steps) on 16 vCPUs (Intel Xeon), summing to 5.0 min.", "r²SCAN+U+rVV10 single point with band energies, 2 runs (18 atoms, 75 k-points, spin-polarised): 20 s (bands at 5 k-points) and 41 s (bands at 57 k-points) on 16 vCPUs.", "Together these used 7.4 vCPU-hours."]}}